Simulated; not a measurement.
{"formula": "Ba3SrTa2O9", "space_group": "P-3m1", "property": "orbital make-up of the electronic states", "method": {"name": "r²SCAN, with Löwdin's projections of the states", "program": "our DFT code", "known_error": "In our tests on 61 crystals, our DFT code and VASP agreed within 0.05 eV on a centre and 1 point on a share nine times in ten, but another choice of orbitals often changes a share by 10 to 60% of itself, and typically moves a centre by 0.1 eV, or by 0.3 for an early metal's d and 0.7 for a metal's p."}, "notes": ["Our DFT code projects the states on free atoms' orbitals, made orthogonal by Löwdin's method, and our own script averages over energy, so counts and shares are approximate.", "A shell's centre is the mean energy of the middle 80% of its filled states, over all its element's atoms, and its marks are the means around their 10% and 90% points. Its count includes its share of the bonds, so a formally empty shell has one too.", "What a shell has below the lowest energy that is counted, as in the 2s bands of N, O and F, is left out, so its count can be short.", "Energies are from the valence-band top, and states are counted down to −12 eV, or −17 for Ba 5p. A shell may have gaps between its marks, so its centre is a mean and needn't be a level. Weight in a distant band can pull a mark far out, and the centre too.", "The shares of the highest filled and the lowest empty state are means over any states that are degenerate with them. Those within 0.3 eV can differ, since a flatter band nearby can outweigh that state.", "The rest of the states lies in shells that aren't named, such as most elements' outer s, or in no orbital, as between the atoms. Most metals' empty p shells aren't projected on, so their neighbours' counts and shares take in part of that weight.", "The empty d shells of Ba and Sr are projected on for the shares, and not for the counts.", "The d shells of Ba and Sr are wide enough to take in part of the neighbours' states, so their weight in the filled states can be too high.", "These states are calculated without spin–orbit coupling, which would split Ba 5p and Ta 5d.", "The remaining notes are on the crystal's structure and ground state.", "In a wide-gap oxide of Ti, V, Nb, Ta, Mo or W, the gap in r²SCAN is typically 0 to 15% below the measured edge of absorption, by our tests.", "With spin–orbit coupling a gap in r²SCAN is usually too narrow, so it needn't be nearer the real one than the gap without."], "values": {"filled_shells": {"Ba 5p": {"electrons_per_atom": 5.9, "centre_eV": -10.91, "lower_mark_eV": -11.3, "upper_mark_eV": -10.1}, "Ta 5d": {"electrons_per_atom": 2.4, "centre_eV": -3.14, "lower_mark_eV": -4.1, "upper_mark_eV": -2.3}, "O 2p": {"electrons_per_atom": 5.1, "centre_eV": -1.7, "lower_mark_eV": -3.7, "upper_mark_eV": -0.4}}, "shares_within_0.3_eV_of_the_valence_band_top_percent": {"O 2p": 96, "Ba 5d": 2, "the rest": 1}, "shares_within_0.3_eV_of_the_conduction_band_bottom_percent": {"Ta 5d": 64, "Ba 5d": 13, "Sr 4d": 10, "O 2p": 9, "the rest": 4}, "shares_of_the_highest_filled_state_percent": {"O 2p": 99, "the rest": 1}, "shares_of_the_lowest_empty_state_percent": {"Ta 5d": 66, "Sr 4d": 10, "Ba 5d": 9, "O 2p": 9, "the rest": 5}}, "structure": {"cell": {"a": 5.962, "c": 7.572}, "sites": [["Ba", "1a", 0, 0, 0], ["Ba", "2d", "1/3", "2/3", 0.3107], ["Sr", "1b", 0, 0, 0.5], ["Ta", "2d", "1/3", "2/3", 0.8354], ["O", "3e", 0.5, 0, 0], ["O", "6i", 0.1781, 0.8219, 0.7001]], "relaxed_in": "r²SCAN", "starting_structure": "a calculated one from the Materials Project"}, "ground_state": {"method": "r²SCAN", "program": "our DFT code", "energy_above_hull_meV_per_atom": 0, "magnetic_order": "none"}, "notes_on_the_results": {"notes": ["The highest energy at which Ba 5p holds most of the states is −10.28 eV, and the next band begins 6.00 eV above that."]}, "run_times": {"this_property": ["Our DFT code, r²SCAN single point with density of states, 2 runs (15 atoms, 100 k-points, 968-point k-mesh for the density of states): 12 to 15 s each on 16 vCPUs (AMD EPYC).", "Of these, the runs added for the analysis of the shells used 4.0 vCPU-minutes.", "Of these, the runs added for the analysis of the band edges used 3.2 vCPU-minutes."]}}